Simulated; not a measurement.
{"formula": "Cs4HCl2F", "space_group": "P2/m", "property": "Bader charges", "method": {"name": "r²SCAN+rVV10, with Bader's analysis of the density", "program": "our DFT code", "known_error": "In our tests on over 100 crystals, our DFT code's and VASP's mean charges of an element differed by 0.01 e in the median, and by about 0.3 e at most, in perchlorates, where our DFT code's match a calculation with all the electrons."}, "notes": ["A Bader charge is not an oxidation state: in a salt it's usually smaller, and in an alloy it also counts how the atoms share the space.", "Our own script averages the atoms' charges, and gives any maximum of the density on a bond between two like atoms of a non-metal or metalloid to those atoms.", "The remaining notes are on the crystal's structure and ground state.", "The gap in r²SCAN+rVV10 is typically 20 to 30% too narrow, by our tests."], "values": {"mean_charges_e": {"Cs": 0.84, "H": -0.76, "Cl": -0.85, "F": -0.89}, "mean_basin_volumes_Å3": {"Cs": 39.0, "H": 19.5, "Cl": 38.1, "F": 19.4}}, "structure": {"cell": {"a": 7.907, "b": 4.56, "c": 8.045, "beta": 109.05}, "sites": [["Cs", "2m", 0.2688, 0, 0.7865], ["Cs", "2n", 0.2466, 0.5, 0.2152], ["H", "1a", 0, 0, 0], ["Cl", "1f", 0, 0.5, 0.5], ["Cl", "1g", 0.5, 0, 0.5], ["F", "1e", 0.5, 0.5, 0]], "relaxed_in": "r²SCAN+rVV10", "starting_structure": "a calculated one from the Alexandria database"}, "ground_state": {"method": "r²SCAN+rVV10", "program": "our DFT code", "energy_above_hull_meV_per_atom": 39, "magnetic_order": "none"}, "run_times": {"this_property": ["Our DFT code, r²SCAN+rVV10 single point with Bader charges (8 atoms, 128 k-points): 28 s on 4 vCPUs (Intel Xeon)."]}}